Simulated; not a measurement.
{"formula": "NH4ScAs2O7", "space_group": "P2_1/c", "property": "point defect", "of": {"defect": "S on N's site"}, "method": {"name": "HSE06 supercell at one k-point, with the atoms held where r²SCAN left them after a search in PBEsol, and corrected for its size", "program": "VASP 6.6.1, with our DFT code for the band gap and the permittivities, and pydefect 0.10.1 for the correction"}, "notes": ["Charges from +1 to −1 were calculated, in a supercell of 120 atoms whose images lie 9.9 Å apart. There, at one mean-value k-point, away from Γ, VASP relaxed twelve defect structures with PBEsol, and then, with r²SCAN, the best at each charge that the defect held. A relaxation stops, often at its first step in the second functional, once it is predicted to gain under 4 meV more in the first or 8 meV in the second, and that gain is counted. One that runs out of steps may have up to 50 meV left. The size correction (after Kumagai and Oba) uses a static permittivity of 7.8 to 8.7 by axis.", "Only the nearest neighbours are listed, so longer bonds may be left out.", "The remaining notes are on the crystal's structure and ground state.", "The gap in r²SCAN is typically 20 to 30% too narrow, by our tests."], "caution": "Some of these results are doubtful; see the notes after them.", "values": {"host_band_gap_eV": 5.89, "stable_charges": [1, -1], "transition_levels": [{"charges": "+1/-1", "above_valence_band_eV": 3.64, "below_conduction_band_eV": 2.25}]}, "structure": {"cell": {"a": 7.826, "b": 10.795, "c": 8.851, "beta": 107.8}, "sites": [["N", "4e", 0.1793, 0.1552, 0.0542], ["H", "4e", 0.1075, 0.1221, 0.1264], ["H", "4e", 0.0989, 0.2122, -0.0314], ["H", "4e", 0.2113, 0.08, -0.0023], ["H", "4e", 0.2967, 0.1964, 0.1214], ["Sc", "4e", 0.238, 0.6055, 0.2591], ["As", "4e", 0.1321, 0.5937, 0.8298], ["As", "4e", 0.4411, 0.6332, 0.6915], ["O", "4e", 0.0054, 0.5153, 0.2749], ["O", "4e", 0.0822, 0.7315, 0.741], ["O", "4e", 0.1467, 0.5964, 0.019], ["O", "4e", 0.306, 0.6121, 0.5075], ["O", "4e", 0.3435, 0.5493, 0.8156], ["O", "4e", 0.3582, 0.0691, 0.776], ["O", "4e", 0.4591, 0.7199, 0.2565]], "relaxed_in": "r²SCAN", "starting_structure": "a measured one from the Crystallography Open Database"}, "ground_state": {"method": "r²SCAN", "program": "our DFT code", "energy_above_hull_meV_per_atom": 20, "magnetic_order": "none"}, "notes_on_the_results": {"notes": ["The perfect crystal gains by a distortion that a defect or a carrier set off in another calculation, so it is probably unstable at 0 K, and these numbers are for the undistorted form.", "VASP then ran HSE06 on three of the defect's structures and on the perfect cell, with the atoms held. Those are the states that were stable in r²SCAN or might become so, and the hybrid hasn't tested any other charge. The valence-band top is the perfect cell's highest level, moved by r²SCAN's step from its k-point to the true top, and the gap of 5.9 eV is HSE06's by our DFT code.", "As the Fermi level rises through the gap, the defect's charge goes from +1 to −1. (+1/−1) lies 3.64 eV above the valence-band top and 2.25 eV below the conduction-band bottom. It takes more than one electron at once (negative U), and there the charge 0 lies 0.69 eV higher.", "Counting from the valence-band top, the study from r²SCAN's energies, in the same gap, has (+1/−1) at 3.52 eV.", "At a charge of +1, it has 1 H at 1.34 Å, where N had 4 H at 1.03 Å (of which 3 H are now 1.71 to 1.83 Å away), and lies 0.3 Å off the site, and 2 H atoms have moved 0.9 Å away from the defect's site. At a charge of −1, it has 2 H at 1.35 Å, where N had 4 H at 1.03 Å (of which 2 H are now 2.09 to 3.22 Å away), and lies 1.0 Å off the site, and one H atom has moved 2.2 Å away from the defect's site.", "At a charge of +1 and −1 at least one starting structure didn't settle, or rearranged the whole cell, and is left out.", "HSE06 often makes so wide a gap too narrow, by a few tenths of an eV or, in the widest, by over 2 eV, so levels may lie further from one edge or both than is given, and one just inside the true gap may be missed.", "The remaining notes are on the crystal's structure and ground state.", "Learned potentials relaxed some other structures of this formula and put them higher, and DFT didn't calculate them, so one may still be lower."], "on_the_method": {"known_error": "Twenty donors' levels were 0.13 eV from measured ones on average, but the eight deeper than 0.1 eV were 0.3 off and the worst 1.2."}}, "run_times": {"this_property": ["Our DFT code, r²SCAN single point, 2 runs (60 atoms): 6 s (16 k-points) and 25 s (60 k-points) on 16 vCPUs.", "Our DFT code, HSE06 single point (60 atoms, 8 k-points): 3.4 min on 32 vCPUs (Intel Xeon).", "Our DFT code, r²SCAN single point with band energies (60 atoms, 36 k-points, bands at 4 k-points): 23 s on 16 vCPUs (Intel Xeon).", "Our DFT code, r²SCAN DFPT Γ-point phonons, permittivity and Born charges with their ground state (60 atoms, 16 k-points, further k-points of its own for the field's response): 6.0 min on 16 vCPUs (Intel Xeon).", "pydefect, finite-size charge corrections, 16 runs: 2 to 3 s each on 4 vCPUs, summing to 40 s.", "Its runs, timed or not, include those on the perfect crystal, and the semilocal search for the defect's structures."]}}